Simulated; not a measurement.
{"series": "Guests making the same hops into vacancies of amorphous TaB₂, in which only the guest changes", "guest": "Ge", "host": "amorphous TaB₂", "what": "One Ge atom on a site of Ta, hopping into a vacancy of that site's element beside it. A real glass needn't diffuse by vacancies, which can close up, above all when it's warm.", "method": "Plane-wave PAW DFT in our DFT code, in neutral cells at the host's own lattice, with a Gaussian smearing of 0.1 eV and no vibrational terms. r²SCAN relaxed the atoms to about 0.025 eV/Å, and ran climbing-image elastic bands to 0.06, at the one k-point (¼, ¼, ¼) and without the program's default test that a top has only one unstable direction. Its energies are single points with a search for lower electronic states, on a shifted 2×2×2 mesh, with a smooth cutoff centred on 510 eV, and are extrapolated to no smearing. PBEsol and RPBE have the same structures, scaled to the host's volume in that functional, with no relaxation or search of their own, so a very low barrier can come out negative. They start from r²SCAN's state, or for a foreign guest from V to Ni afresh, with a moment on it.", "search": "The learned potential PET-MAD-S 1.6 tried 24 random vacancies, each with up to three of its nearest like atoms. 24 stayed open at both ends of a hop with a barrier, and each took its easiest such hop. r²SCAN ran 12 of them for the host's own atom, and these are among those that it confirmed. So they aren't a fair sample of all its sites, and probably favour that atom over a guest. A guest starts from that atom's band. The potential also relaxed three bowed paths for it, and r²SCAN ran the lowest that went another way, if that was about as low. Other neighbours' hops, and the vacancy's way back round the guest, weren't tried.", "definitions": "The substitution energy is that of exchanging a host atom for the guest, with both elements as reservoirs. It and the binding count from any lower state to which the host relaxed once its atom was put back (host_settled_by_eV). A vacancy's formation energy is against its own element too. The binding is positive where the guest makes the vacancy cheaper to form. The barrier is the path's top over its start. The activation over the host's own atom is the guest's barrier, less that atom's on the same hop and less the binding. An element's reference is its crystal, relaxed in each functional: diamond-type Ge; body-centred cubic Ta. A rate is (kT/h) exp(−barrier/kT), with that prefactor assumed, for a guest that is already at the start. It ignores the hop back, and so is no rate of diffusion. Neighbours lie within 0.45 Å of the sum of the two covalent radii. Charges and volumes are Bader's, and are null where the program warned of unstable basins at or beside the guest, and for Be, whose charges proved erratic. Moments are Hirshfeld's, and in a host that is otherwise no magnet a small one on the cell alone may be an artefact. atoms_near lists those within 3.6 Å of the guest, by their x, y and z from it in Å. band is at the one k-point, and gives each image's distance of the guest from its start in Å, and its energy in eV. Of the other bands, an unfinished one was usually stopped as too high, so its top is no saddle, and one to no well ends under 0.05 eV below its top. band's_warnings are the program's own codes. estimated_change_at_a_relaxed_volume_eV comes from the pressures and the bulk modulus, and isn't included in any value.", "lab_check": "This sort of host hasn't been checked. In metallic glasses, changes between guests in the main method's mean activation over the host's own atom missed those in measured activation energies of diffusion by 105% of their size.", "known_errors": "Sites differ, and one guest's barriers in one host scatter by a median 60% of their mean. A missed path leaves a barrier too high. Twice as many bowed paths from another seed moved 48 barriers by a mean of 0.000 eV (0.0% of their mean size). Going from the one k-point to the mesh moved 1309 barriers of voids and vacancies by a mean of 0.05 eV (5% of their mean size), and a 3×3×3 mesh then moved 16 voids' barriers by a mean of 0.02 eV (1% of their mean size). VASP's r²SCAN, on the same structures, differed from 23 barriers by a mean of 0.005 eV (0.5% of their mean size). The test of a top's order left 13 voids' barriers unchanged, 12 of them in metallic glasses. Three more, in trial cells of nitrides, gave no comparison, as the repeat found a lower start. No larger cell was tried.", "the_host": {"cells": "3 periodic cells with no surface, chosen from four or five for a low energy and no strong Bragg peak, though so small a cell can be partly ordered or demixed. Learned potentials quenched them from the melt (NEP89, under 1 GPa, at about 40 K/ps). The learned PET-MAD-S 1.6 annealed each briefly and kept whichever of 520 or more local disturbances, swaps of unlike atoms among them, lowered it, and r²SCAN relaxed it to about zero stress. Such a glass can still settle further, and a deposited film can be more porous, less pure or crystalline.", "atoms_in_a_cell": {"B": 80, "Ta": 40}, "in_r²SCAN_without_spin": {"density_g_cm3": 11.28, "one_cell's_rough_bulk_modulus_GPa": 250, "states_at_the_Fermi_level_per_eV_and_atom": 0.24, "mean_Bader_charges_e": {"B": -0.72, "Ta": 1.44}}}, "over_the_hops": {"on_Ta_sites": {"substitution_energy_eV": {"count": 4, "mean": {"r²SCAN": 3.94, "PBEsol": 3.67, "RPBE": 3.64}, "r²SCAN's_range": [3.29, 4.34], "r²SCAN's_standard_error": 0.24, "methods'_agreement_beyond_0.05_eV": {"on_each_member's_sign": {"agree": 4, "disagree": 0}, "on_each_pair's_order": {"agree": 5, "disagree": 0, "too_close_to_tell": 1}}}, "binding_to_the_vacancy_eV": {"count": 2, "mean": {"r²SCAN": 0.38, "PBEsol": 0.46, "RPBE": 0.39}, "r²SCAN's_range": [0.28, 0.48], "r²SCAN's_standard_error": 0.1, "methods'_agreement_beyond_0.05_eV": {"on_each_member's_sign": {"agree": 2, "disagree": 0}, "on_each_pair's_order": {"agree": 1, "disagree": 0}}}, "barrier_eV": {"count": 3, "mean": {"r²SCAN": 0.52, "PBEsol": 0.53, "RPBE": 0.48}, "r²SCAN's_range": [0.31, 0.67], "r²SCAN's_standard_error": 0.11, "methods'_agreement_beyond_0.05_eV": {"on_each_member's_sign": {"agree": 3, "disagree": 0}, "on_each_pair's_order": {"agree": 3, "disagree": 0}}}, "activation_over_the_host's_own_atom_eV": {"count": 2, "mean": {"r²SCAN": -2.05, "PBEsol": -2.22, "RPBE": -2.02}, "r²SCAN's_range": [-2.08, -2.02], "r²SCAN's_standard_error": 0.03, "methods'_agreement_beyond_0.05_eV": {"on_each_member's_sign": {"agree": 2, "disagree": 0}, "on_each_pair's_order": {"agree": 1, "disagree": 0}}}}}, "hops": [{"hop": 1, "cell": 1, "between_sites_of": "Ta", "no_binding": "The guest's places with and without the vacancy are 1.5 Å apart, so the difference between two sites might count as binding.", "doubts": ["At the start, the guest lies over 1 Å from its place in the hop of the host's own atom.", "Some of these results are doubtful; see the notes after them."], "barrier_eV": {"r²SCAN": 0.31, "PBEsol": 0.37, "RPBE": 0.24}, "end_over_start_eV": {"r²SCAN": 0.21, "PBEsol": 0.26, "RPBE": 0.2}, "substitution_energy_eV": {"r²SCAN": 3.85, "PBEsol": 3.64, "RPBE": 3.49}, "barrier_of_the_host's_own_atom_eV": {"r²SCAN": 1.9, "PBEsol": 2.16, "RPBE": 1.85}, "vacancy's_formation_energy_with_no_guest_eV": {"r²SCAN": 2.58, "PBEsol": 2.84, "RPBE": 2.42}, "log10_of_the_hop's_rate_per_s": {"100 °C": {"r²SCAN": 8.8, "PBEsol": 7.9, "RPBE": 9.7, "spread": 1.8}, "400 °C": {"r²SCAN": 10.9, "PBEsol": 10.4, "RPBE": 11.4, "spread": 1.0}}, "in_r²SCAN": {"with_no_vacancy": {"distance_from_the_site_Å": 0.5, "neighbours": {"B": {"count": 2, "shortest_Å": 2.21, "mean_Å": 2.32}, "Ta": {"count": 7, "shortest_Å": 2.69, "mean_Å": 2.99}}, "charge_e": 0.13, "volume_Å³": 14.9, "moment_μB": 0.0}, "at_the_start": {"neighbours": {"B": {"count": 3, "shortest_Å": 2.19, "mean_Å": 2.32}, "Ta": {"count": 4, "shortest_Å": 2.69, "mean_Å": 2.88}}, "charge_e": 0.14, "volume_Å³": 16.6, "moment_μB": 0.0, "atoms_near": "B -2.10 0.64 0.00; B 0.98 -1.75 1.17; B 0.03 -2.43 -0.08; B -0.22 2.50 -0.31; B 1.34 2.18 0.26; B -1.29 -1.91 -1.15; Ta -1.39 0.05 -2.30; Ta 1.86 0.35 1.99; B -1.64 2.01 -0.99; Ta 1.02 1.74 -2.06; B -1.66 -2.64 0.34; B 2.79 1.45 -0.39; Ta -1.58 2.25 1.67; B 2.69 -1.58 0.93; B 0.40 -1.75 2.83; B 0.07 1.59 3.21"}, "at_the_top": {"neighbours": {"B": {"count": 3, "shortest_Å": 2.14, "mean_Å": 2.25}, "Ta": {"count": 3, "shortest_Å": 2.6, "mean_Å": 2.88}}, "charge_e": 0.25, "volume_Å³": 16.4, "moment_μB": 0.0, "atoms_near": "B -1.99 0.41 -0.69; B -0.11 2.02 -0.82; B 1.52 1.86 -0.42; B 1.11 -2.17 0.50; Ta 2.02 -0.25 1.61; B 0.15 1.30 2.41; Ta -1.55 2.11 0.97; B 0.15 -2.70 -0.79; B -1.51 1.78 -1.71; B 0.43 -1.98 2.15; B -1.14 -2.13 -1.86; Ta -1.23 -0.16 -2.99; B -1.54 -2.88 -0.39; Ta 1.08 1.66 -2.72; B 2.93 1.26 -1.15; B -1.39 0.86 3.00; B 2.81 -1.95 0.17; B -1.25 -2.10 2.46; B -3.43 0.63 0.19; B -2.25 -2.53 1.12; B 0.48 2.95 1.94; B 1.97 2.81 1.00"}, "moving_most_across_the_top": "the guest", "at_the_end": {"neighbours": {"B": {"count": 4, "shortest_Å": 2.18, "mean_Å": 2.25}, "Ta": {"count": 3, "shortest_Å": 2.62, "mean_Å": 2.68}}, "charge_e": 0.23, "volume_Å³": 14.7, "moment_μB": 0.0}, "jump_Å": 2.16, "neighbours_left_behind": 5, "other_atoms_that_moved_over_1_Å": [], "band": [[0.0, 0.0], [0.1, 0.04], [0.2, 0.13], [0.5, 0.27], [0.8, 0.35], [1.2, 0.32], [1.6, 0.34], [2.2, 0.24]], "other_bands'_tops_eV": ["0.35"], "moved_with_spin": false, "rise_in_the_cell's_pressure_from_start_to_top_GPa": 0.73, "estimated_change_at_a_relaxed_volume_eV": {"barrier": 0.0}}, "notes_on_the_results": {"doubts": ["At the end, the guest lies over 1 Å from its place in the hop of the host's own atom."]}}, {"hop": 2, "cell": 1, "between_sites_of": "Ta", "barrier_eV": {"r²SCAN": 0.67, "PBEsol": 0.7, "RPBE": 0.73}, "end_over_start_eV": {"r²SCAN": -0.47, "PBEsol": -0.39, "RPBE": -0.3}, "substitution_energy_eV": {"r²SCAN": 4.27, "PBEsol": 3.96, "RPBE": 3.91}, "binding_to_the_vacancy_eV": {"r²SCAN": 0.28, "PBEsol": 0.32, "RPBE": 0.27}, "activation_over_the_host's_own_atom_eV": {"r²SCAN": -2.02, "PBEsol": -2.11, "RPBE": -1.87}, "barrier_of_the_host's_own_atom_eV": {"r²SCAN": 2.4, "PBEsol": 2.49, "RPBE": 2.32}, "vacancy's_formation_energy_with_no_guest_eV": {"r²SCAN": 2.21, "PBEsol": 2.64, "RPBE": 2.1}, "log10_of_the_hop's_rate_per_s": {"100 °C": {"r²SCAN": 3.9, "PBEsol": 3.5, "RPBE": 3.0, "spread": 0.9}, "400 °C": {"r²SCAN": 8.2, "PBEsol": 7.9, "RPBE": 7.7, "spread": 0.5}}, "in_r²SCAN": {"with_no_vacancy": {"distance_from_the_site_Å": 0.5, "neighbours": {"B": {"count": 3, "shortest_Å": 2.12, "mean_Å": 2.22}, "Ta": {"count": 6, "shortest_Å": 2.86, "mean_Å": 2.99}}, "charge_e": 0.38, "volume_Å³": 13.2, "moment_μB": 0.0}, "at_the_start": {"neighbours": {"B": {"count": 5, "shortest_Å": 2.13, "mean_Å": 2.33}, "Ta": {"count": 4, "shortest_Å": 2.71, "mean_Å": 3.04}}, "charge_e": 0.56, "volume_Å³": 13.2, "moment_μB": 0.0, "atoms_near": "B -2.10 0.23 0.29; B 0.57 2.08 -0.73; B 1.41 1.70 0.63; B 0.19 -2.28 -0.86; B 1.78 -1.50 -0.86; B 1.29 0.80 1.98; B -1.86 -0.95 1.54; B 1.25 1.20 -2.03; Ta -1.41 1.54 -1.73; B 0.66 -0.58 2.61; B -0.48 -1.84 2.19; B 2.48 -0.04 -1.62; Ta 0.53 -0.85 -2.86; Ta -1.98 -1.71 -1.66; B -2.49 1.85 0.47; B 2.84 0.91 1.17; B -1.09 -0.49 2.98; Ta 1.55 -2.54 1.48; B 1.06 3.37 0.21; B -3.41 0.13 -1.00"}, "at_the_top": {"neighbours": {"B": {"count": 4, "shortest_Å": 1.99, "mean_Å": 2.07}, "Ta": {"count": 2, "shortest_Å": 2.68, "mean_Å": 2.98}}, "charge_e": 0.65, "volume_Å³": 13.9, "moment_μB": 0.0, "atoms_near": "B -1.84 -0.67 -0.38; B 1.57 0.08 1.32; B 0.87 1.37 -1.32; B 1.89 1.01 -0.04; B 0.97 -1.36 1.95; B -1.60 -1.78 0.96; Ta -1.07 0.76 -2.34; B -2.58 0.87 -0.31; B -0.79 -1.29 2.37; B -0.17 -2.61 1.53; B 1.43 2.65 -0.39; B 1.54 0.42 -2.60; B 3.18 0.14 0.56; Ta 0.23 0.56 3.21; B 0.47 -3.01 -1.42; B -1.32 2.07 2.37; B 2.06 -2.31 -1.48; B -2.20 2.37 -1.21; Ta -2.66 0.08 2.24; B -3.15 -0.56 -1.60"}, "moving_most_across_the_top": "the guest", "at_the_end": {"neighbours": {"B": {"count": 5, "shortest_Å": 2.08, "mean_Å": 2.25}, "Ta": {"count": 4, "shortest_Å": 2.62, "mean_Å": 2.87}}, "charge_e": 0.34, "volume_Å³": 13.6, "moment_μB": 0.0}, "jump_Å": 2.53, "neighbours_left_behind": 6, "other_atoms_that_moved_over_1_Å": ["B 1.4"], "band": [[0.0, 0.0], [0.1, 0.08], [0.6, 0.44], [1.0, 0.67], [1.6, 0.29], [2.0, 0.23], [2.3, -0.02], [2.5, -0.39]], "moved_with_spin": false, "rise_in_the_cell's_pressure_from_start_to_top_GPa": 0.06, "estimated_change_at_a_relaxed_volume_eV": {"barrier": 0.0}}}, {"hop": 3, "cell": 2, "between_sites_of": "Ta", "doubts": ["Some of these results are doubtful; see the notes after them."], "barrier_eV": {"r²SCAN": 0.59, "PBEsol": 0.53, "RPBE": 0.48}, "end_over_start_eV": {"r²SCAN": 0.57, "PBEsol": 0.53, "RPBE": 0.46}, "substitution_energy_eV": {"r²SCAN": 3.29, "PBEsol": 3.08, "RPBE": 3.1}, "binding_to_the_vacancy_eV": {"r²SCAN": 0.48, "PBEsol": 0.59, "RPBE": 0.51}, "activation_over_the_host's_own_atom_eV": {"r²SCAN": -2.08, "PBEsol": -2.33, "RPBE": -2.17}, "barrier_of_the_host's_own_atom_eV": {"r²SCAN": 2.2, "PBEsol": 2.27, "RPBE": 2.14}, "vacancy's_formation_energy_with_no_guest_eV": {"r²SCAN": 2.17, "PBEsol": 2.62, "RPBE": 2.06}, "log10_of_the_hop's_rate_per_s": {"100 °C": {"r²SCAN": 4.9, "PBEsol": 5.7, "RPBE": 6.5, "spread": 1.6}, "400 °C": {"r²SCAN": 8.7, "PBEsol": 9.2, "RPBE": 9.6, "spread": 0.9}}, "in_r²SCAN": {"with_no_vacancy": {"distance_from_the_site_Å": 0.5, "neighbours": {"B": {"count": 4, "shortest_Å": 2.05, "mean_Å": 2.15}, "Ta": {"count": 6, "shortest_Å": 2.71, "mean_Å": 3.0}}, "charge_e": 0.37, "volume_Å³": 12.8, "moment_μB": 0.0}, "at_the_start": {"neighbours": {"B": {"count": 5, "shortest_Å": 2.05, "mean_Å": 2.26}, "Ta": {"count": 3, "shortest_Å": 2.67, "mean_Å": 2.83}}, "charge_e": 0.5, "volume_Å³": 13.7, "moment_μB": 0.0, "atoms_near": "B -0.29 -1.55 1.30; B -1.73 0.18 -1.38; B -0.54 1.44 1.63; B 1.95 0.63 -1.18; B -1.18 -0.20 2.09; B 1.23 1.78 1.30; B 2.45 0.78 0.65; Ta 0.33 -0.22 -2.64; B 0.98 1.99 -1.85; Ta 1.39 -0.19 2.55; Ta -2.43 -1.58 0.40; B -1.63 -1.47 -1.99; B -0.25 -2.58 -1.87; B -1.66 2.67 1.10; B 3.08 -0.71 1.07; B 0.89 -2.55 2.03; B 2.47 -0.73 -2.26; B -3.06 1.22 -1.29; B 0.29 3.42 -0.98"}, "at_the_top": {"neighbours": {"B": {"count": 2, "shortest_Å": 1.97, "mean_Å": 2.11}, "Ta": {"count": 4, "shortest_Å": 2.58, "mean_Å": 2.97}}, "charge_e": 0.44, "volume_Å³": 14.5, "moment_μB": 0.0, "atoms_near": "B -0.99 -0.17 1.70; B -0.95 -1.25 -1.61; B 1.31 2.02 -0.87; Ta -0.34 1.12 -2.29; B 0.24 -1.18 2.45; B 1.79 -0.76 2.00; B 0.01 -2.64 -1.00; B 1.86 0.68 -2.02; B 2.70 -0.78 0.48; B -2.33 -0.09 -1.67; B 2.43 0.71 1.43; B 1.72 2.15 0.95; Ta -1.36 -2.45 1.03; B 2.72 -0.73 -1.28; B -2.42 1.55 -1.16; Ta 0.64 1.22 2.82; B -1.82 1.18 2.32; Ta -3.09 -0.19 0.74; Ta 1.16 -1.42 -2.92; B 0.53 3.16 1.63"}, "moving_most_across_the_top": "the guest", "at_the_end": {"neighbours": {"B": {"count": 4, "shortest_Å": 2.11, "mean_Å": 2.28}, "Ta": {"count": 3, "shortest_Å": 2.72, "mean_Å": 2.9}}, "charge_e": 0.45, "volume_Å³": 13.9, "moment_μB": 0.0}, "jump_Å": 2.13, "neighbours_left_behind": 6, "other_atoms_that_moved_over_1_Å": [], "band": [[0.0, 0.0], [0.3, 0.09], [0.7, 0.16], [0.9, 0.25], [1.2, 0.42], [1.6, 0.5], [1.8, 0.49], [2.1, 0.42]], "moved_with_spin": false, "rise_in_the_cell's_pressure_from_start_to_top_GPa": 0.52, "estimated_change_at_a_relaxed_volume_eV": {"barrier": 0.01}}, "notes_on_the_results": {"doubts": ["The end lies under 0.05 eV below the top, on the band or in the single points, so the guest may fall straight back."]}}, {"hop": 4, "cell": 3, "between_sites_of": "Ta", "no_barrier": "From both sites the guest relaxed to within 1 Å of one place, so it makes no hop between them.", "no_binding": "The guest's places with and without the vacancy are 1.4 Å apart, so the difference between two sites might count as binding.", "doubts": ["At the start, the guest lies over 1 Å from its place in the hop of the host's own atom."], "substitution_energy_eV": {"r²SCAN": 4.34, "PBEsol": 3.99, "RPBE": 4.05}, "barrier_of_the_host's_own_atom_eV": {"r²SCAN": 1.09, "PBEsol": 0.97, "RPBE": 1.02}, "vacancy's_formation_energy_with_no_guest_eV": {"r²SCAN": 2.67, "PBEsol": 2.96, "RPBE": 2.54}, "in_r²SCAN": {"with_no_vacancy": {"distance_from_the_site_Å": 0.3, "neighbours": {"B": {"count": 8, "shortest_Å": 2.09, "mean_Å": 2.28}, "Ta": {"count": 4, "shortest_Å": 2.64, "mean_Å": 3.0}}, "charge_e": 0.69, "volume_Å³": 11.5, "moment_μB": 0.0}, "at_the_start": {"neighbours": {"B": {"count": 4, "shortest_Å": 2.04, "mean_Å": 2.12}, "Ta": {"count": 3, "shortest_Å": 2.83, "mean_Å": 3.04}}, "charge_e": 0.53, "volume_Å³": 13.7, "moment_μB": 0.0, "atoms_near": "B -0.57 0.17 1.95; B -1.34 0.80 -1.32; B 1.26 -1.50 -0.73; B 1.05 1.01 1.78; B 2.53 -0.12 -0.54; B -1.97 -0.68 1.58; B -2.47 -0.46 -1.21; Ta 1.86 -1.27 1.72; B 0.20 -2.12 -2.00; B -0.39 1.35 -2.58; B 1.12 2.60 1.12; Ta -2.70 1.32 0.58; B -1.47 -2.29 -1.45; Ta 1.69 -0.27 -2.74; B 2.52 1.56 -1.42; B 0.40 0.10 3.31; B -0.34 3.35 0.75; B 2.94 -1.85 -0.26; Ta -1.39 -0.70 -3.20; B -2.46 -2.27 1.31"}}}], "run_times": ["r²SCAN relaxations and elastic bands in our DFT code, for a hop into a vacancy, 4 runs (119 atoms): 23 to 34 s each on one H200.", "searches for lower electronic states, and single points in r²SCAN, PBEsol and RPBE, in our DFT code, 7 runs (119 to 120 atoms): 27 to 85 s each on one H200.", "a search for paths on the learned potential PET-MAD-S 1.6, 4 runs (119 atoms): 400 to 759 s each on 4 vCPUs (AMD EPYC, Intel Xeon).", "r²SCAN relaxations and elastic bands in our DFT code, for a hop into a vacancy, 4 runs (119 atoms): 17 to 78 s each on one H100.", "searches for lower electronic states, and single points in r²SCAN, PBEsol and RPBE, in our DFT code, 8 runs (119 to 120 atoms): 27 to 69 s each on one H100.", "r²SCAN relaxations in our DFT code, of a guest on the host's site, 4 runs (120 atoms): 119 to 190 s each on 8 vCPUs (AMD EPYC, Intel Xeon).", "r²SCAN relaxation of an element's crystal in our DFT code, 2 runs (1 to 2 atoms): 7 to 11 s each on 8 vCPUs (AMD EPYC).", "PBEsol relaxation of an element's crystal in our DFT code, 2 runs (1 to 2 atoms): 6 to 8 s each on 8 vCPUs (AMD EPYC).", "RPBE relaxation of an element's crystal in our DFT code, 2 runs (1 to 2 atoms): 7 to 9 s each on 8 vCPUs (AMD EPYC)."]}